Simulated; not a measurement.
{"material": "amorphous Sn₅₈In₂₄Mg₁₈ oxide", "nominal_atomic_percent": {"In": 8.89, "Mg": 6.67, "O": 62.96, "Sn": 21.48}, "how_its_cells_were_made": "The learned potential PET-MAD-S 1.6 cooled 6 melts of about 99 atoms (starting temperature 3400 to 3800 K) at 75 to 250 K/ps, with its pressure corrected to DFT's, to 45% of their starting temperature, and then to 300 K in a few ps. VASP, in r²SCAN+rVV10 without spin, then relaxed each glass's atoms and volume at 0 K. Springs kept the hot anions from pairing. So fast a quench leaves more disorder than a real glass has, and the composition may really crystallise or unmix.", "cell": "Number 1 of 6. One cell's values scatter about the glass's.", "atoms_in_the_cell": {"In": 8, "Mg": 7, "O": 61, "Sn": 21}, "structure": {"method": "A learned potential's quench, last relaxed in r²SCAN+rVV10 by our DFT code.", "cubic_cell_side_angstrom": 10.662, "positions_angstrom": {"In": [[1.7, 1.75, 9.01], [5.47, 3.51, 6.65], [5.15, 7.26, 1.64], [9.36, 8.79, 6.24], [0.66, 0.45, 1.05], [2.02, 4.57, 6.86], [3.71, 4.93, 4.08], [3.12, 7.79, 5.56]], "Mg": [[7.33, 1.1, 6.61], [4.23, 2.18, 4.49], [2.84, 2.67, 1.61], [3.19, 10.33, 3.58], [0.2, 5.86, 4.53], [3.61, 10.42, 0.74], [0.96, 1.0, 5.85]], "O": [[6.72, 4.67, 10.29], [4.56, 9.5, 5.09], [8.26, 7.32, 7.45], [8.97, 4.44, 8.42], [2.04, 3.23, 10.5], [10.14, 2.17, 5.14], [9.63, 7.65, 4.52], [9.26, 6.88, 10.04], [2.41, 0.73, 2.09], [7.02, 1.79, 0.13], [7.6, 2.45, 2.88], [9.13, 4.13, 0.6], [5.17, 0.5, 2.99], [7.66, 5.88, 5.04], [6.53, 8.51, 2.72], [5.5, 7.6, 8.15], [10.43, 1.43, 10.11], [8.09, 9.76, 10.07], [0.32, 7.9, 7.42], [10.42, 10.31, 4.72], [10.51, 9.3, 9.68], [10.29, 5.16, 6.29], [9.49, 4.73, 3.42], [6.92, 5.72, 2.41], [9.42, 10.09, 2.23], [1.8, 3.85, 2.91], [1.06, 5.59, 0.84], [0.93, 2.76, 7.27], [2.2, 10.53, 10.03], [7.19, 8.44, 5.26], [0.97, 5.35, 8.53], [8.72, 1.93, 8.14], [7.74, 0.37, 4.69], [5.68, 4.02, 4.59], [6.28, 5.19, 7.56], [3.58, 8.72, 1.69], [0.83, 6.93, 3.02], [3.67, 1.41, 8.2], [2.19, 7.46, 10.01], [5.24, 10.04, 10.38], [3.5, 3.59, 5.75], [4.38, 1.74, 0.46], [4.4, 3.1, 2.69], [3.06, 9.09, 7.3], [6.49, 7.29, 10.6], [6.24, 2.68, 8.45], [3.61, 6.38, 2.68], [2.05, 8.96, 4.26], [8.47, 10.23, 7.28], [5.46, 1.43, 5.88], [3.63, 4.88, 8.41], [0.73, 0.09, 7.69], [8.91, 7.3, 1.86], [2.09, 5.97, 5.33], [4.14, 5.82, 0.17], [4.81, 6.61, 5.41], [0.72, 8.9, 1.41], [2.83, 0.87, 5.22], [7.79, 3.13, 5.91], [10.38, 2.01, 2.22], [5.91, 10.48, 7.91]], "Sn": [[4.09, 0.12, 6.67], [5.32, 5.77, 9.22], [5.88, 2.06, 1.84], [9.42, 8.66, 0.52], [2.31, 5.21, 9.98], [6.45, 8.96, 9.26], [8.02, 5.85, 0.64], [0.08, 4.04, 1.96], [9.59, 0.19, 8.77], [9.27, 1.1, 3.63], [9.89, 6.26, 8.12], [0.26, 8.82, 3.44], [7.85, 7.22, 3.59], [7.97, 3.18, 9.63], [5.32, 1.21, 9.43], [6.24, 9.9, 4.14], [7.59, 4.1, 4.09], [2.11, 7.28, 1.53], [6.5, 6.85, 6.44], [9.63, 3.32, 6.76], [1.62, 8.99, 8.74]]}}, "density": {"method": "The volume that VASP's r²SCAN+rVV10 gave after the learned potential's quench.", "known_error": "It was 4% from the measured density (root mean square) in 45 oxide glasses and dense films.", "g_per_cm3": 6.24}, "thermal_conductivity": {"method": "Calculated by the harmonic theory of Allen and Feldman, in r²SCAN+rVV10 without spin, by our plane-wave PAW DFT code. That relaxed the cell's atoms again at its volume, to 0.003 eV/Å, and found its force constants by perturbation theory, at 500 eV and Γ. They were interpolated to 4×4×4 wavevectors, with the long-ranged forces of the Born charges. A mode's diffusivity sums its couplings to the others by the heat flux, and we gave that sum's delta function a Gaussian's standard deviation of 1.2 meV, which is four spacings of the lower half of the modes. The modes have Bose–Einstein statistics, and the structure is frozen at every temperature. Anharmonicity, the long free paths of sound waves, any electrons' heat and a film's interfaces are left out.", "known_error": "It usually reads low, and it failed its check on films. For about 55 bulk oxide glasses at room temperature, it gave a median 0.8 of the measured value, and 0.65 to 1.1 for eight in ten. About a quarter of those were measured as diffusivities, which we multiplied by our own heat capacities. For 19 oxide and nitride films the median was 0.8 too, but that range was 0.5 to 1.6, and it predicted the changes between one laboratory's films no better than assuming none. In–Zn and In–Ga–Zn oxides read 0.45 to 0.75, and no oxide of Hf or Zr could be checked. Other temperatures are nearly unchecked, and the cold values can be much lower still, as Si₃N₄'s was at 100 K.", "at_300_k_w_per_m_k": 0.837, "along_x_y_and_z_at_300_k_w_per_m_k": [0.84, 0.809, 0.863], "by_temperature_w_per_m_k": {"100 K": 0.431, "150 K": 0.59, "200 K": 0.702, "250 K": 0.782, "300 K": 0.837, "400 K": 0.905, "500 K": 0.942, "600 K": 0.964}}, "dielectric_response": {"method": "Perturbation theory in r²SCAN+rVV10 by our DFT code, on a shifted 2×2×2 mesh, with the ions' part from the harmonic modes at Γ. One soft mode can dominate that part in a cell.", "known_error": "These weren't themselves checked against measurements. In 356 oxide cells both constants were a median 2% above those of a method in VASP, whose static constant erred by about 25% against measured oxides. That one was 1.6 to 1.8 times too high for five of nine films with much La or Zr, and only 0.4 to 0.6 of the four highest measured constants, those of Nb₂O₅, SrTa₂O₆, LaLuO₃ and a bismuth borate.", "electronic_dielectric_constant": 4.16, "static_dielectric_constant": 14.9, "mean_born_charges_e": {"In": 3.36, "Mg": 2.14, "O": -2.07, "Sn": 4.03}}, "notes_on_the_results": {"remarks": ["1 of the 6 melts showed Bragg peaks at first, and ended amorphous only when cooled again, faster."]}, "run_times": ["r²SCAN+rVV10 relaxation, perturbation theory with a field and Allen–Feldman sums in our DFT code (97 atoms): 635 s on 16 vCPUs (AMD EPYC)."]}